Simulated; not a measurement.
{"material": "amorphous C₅₆H₄₄ at 1.779 g/cm³", "nominal_atomic_percent": {"C": 56.0, "H": 44.0}, "how_its_cells_were_made": "Learned potentials (NEPs) cooled 6 melts of about 146 atoms (starting temperature 4000 K) at 8.8 to 140 K/ps, at the stated density. Of several coolings of each, the amorphous one of lowest energy was annealed by the learned potential PET-MAD. The amorphous ones were 6 from NEP89. VASP, in r²SCAN+rVV10 without spin, then relaxed each glass's atoms at 0 K. Springs hindered gas molecules from forming while it was hot. The density is an input. So fast a quench leaves far more dangling bonds than a real film has, and the composition may really crystallise or unmix.", "remarks": ["Some of these results are doubtful; see the notes after them."], "cell": "Number 2 of 6. One cell's values scatter about the glass's.", "atoms_in_the_cell": {"C": 82, "H": 64}, "structure": {"method": "A learned potential's quench, last relaxed in r²SCAN+rVV10 by our DFT code.", "cubic_cell_side_angstrom": 9.931, "positions_angstrom": {"C": [[1.64, 5.57, 7.55], [2.28, 3.37, 3.85], [3.44, 4.68, 1.96], [6.45, 6.72, 6.76], [3.61, 0.1, 7.57], [1.76, 7.51, 1.36], [9.61, 2.33, 0.84], [4.28, 2.27, 6.68], [9.02, 2.04, 9.56], [4.8, 3.26, 3.99], [0.99, 6.51, 3.5], [1.07, 2.68, 8.42], [2.94, 0.63, 1.31], [7.22, 6.01, 3.27], [4.07, 6.08, 7.12], [8.84, 2.39, 7.2], [6.78, 0.77, 5.27], [0.81, 3.16, 0.82], [2.36, 4.08, 2.6], [0.42, 0.31, 1.84], [2.76, 6.04, 6.71], [9.18, 8.31, 6.43], [9.26, 3.15, 6.2], [5.93, 0.17, 9.13], [3.33, 2.26, 5.7], [1.26, 6.19, 4.79], [6.95, 5.37, 7.25], [5.33, 8.75, 4.84], [2.76, 8.22, 0.63], [8.7, 3.64, 4.95], [3.43, 3.06, 4.54], [5.15, 8.96, 9.05], [3.03, 7.85, 3.44], [6.89, 0.89, 3.77], [7.04, 7.95, 1.77], [7.46, 4.24, 4.97], [5.68, 0.43, 3.06], [1.28, 9.42, 7.13], [3.59, 9.18, 1.43], [2.26, 1.34, 5.77], [1.78, 0.82, 2.25], [6.73, 4.92, 3.91], [1.88, 7.31, 2.72], [1.12, 1.55, 5.03], [6.16, 9.43, 5.67], [8.09, 6.61, 9.74], [8.96, 9.02, 8.79], [1.61, 3.14, 9.61], [8.59, 6.73, 8.44], [4.95, 9.34, 3.55], [8.94, 7.97, 7.9], [9.87, 4.43, 2.85], [5.23, 4.68, 3.78], [3.37, 7.34, 4.74], [5.02, 6.8, 6.39], [3.03, 3.61, 9.62], [1.06, 4.18, 1.88], [6.44, 6.76, 2.36], [6.53, 3.31, 0.92], [3.33, 4.89, 0.47], [3.84, 8.77, 2.84], [4.45, 1.23, 7.61], [2.52, 0.08, 6.53], [4.62, 5.2, 2.53], [5.23, 6.28, 1.92], [0.0, 9.63, 6.35], [0.22, 0.33, 4.97], [9.65, 2.33, 8.37], [2.86, 8.16, 9.19], [8.56, 6.51, 3.44], [9.76, 3.56, 3.93], [9.28, 1.42, 1.95], [7.93, 7.73, 0.59], [3.86, 9.0, 8.5], [2.47, 6.53, 5.43], [5.53, 1.32, 8.5], [8.43, 5.52, 7.59], [4.61, 7.6, 5.32], [1.02, 2.78, 4.26], [6.68, 4.24, 6.26], [9.66, 5.86, 3.1], [8.48, 8.9, 0.12]], "H": [[7.19, 1.89, 3.48], [9.75, 7.52, 5.92], [0.72, 9.53, 4.33], [3.35, 3.75, 8.59], [2.09, 0.45, 3.23], [8.27, 1.04, 1.81], [4.56, 9.28, 0.98], [8.79, 4.65, 8.13], [2.63, 5.68, 0.22], [9.26, 0.07, 8.5], [8.39, 9.76, 0.74], [2.87, 9.29, 5.77], [2.65, 0.79, 0.27], [8.98, 5.61, 6.66], [7.77, 0.85, 5.71], [6.82, 0.16, 9.73], [5.46, 0.86, 2.09], [6.63, 2.24, 0.98], [1.67, 2.7, 7.53], [0.48, 9.9, 0.81], [3.66, 2.81, 0.08], [0.91, 7.09, 0.83], [2.12, 7.58, 8.68], [1.17, 4.67, 7.16], [5.51, 2.75, 4.62], [1.11, 5.1, 1.28], [6.66, 7.45, 7.54], [5.48, 3.58, 0.99], [9.3, 1.86, 2.93], [6.42, 5.11, 8.17], [1.18, 9.8, 8.14], [8.67, 7.54, 3.79], [8.23, 8.38, 5.91], [0.86, 6.33, 7.58], [9.2, 0.55, 4.5], [6.93, 3.65, 9.9], [0.32, 3.53, 6.35], [6.28, 9.12, 6.7], [3.69, 1.39, 1.55], [0.57, 5.55, 5.3], [4.29, 5.24, 0.1], [6.25, 8.62, 1.43], [9.33, 0.43, 6.86], [6.77, 3.31, 6.78], [7.04, 7.0, 5.89], [1.69, 1.88, 2.38], [7.74, 5.64, 0.15], [1.93, 5.37, 8.56], [0.1, 9.37, 2.42], [1.44, 8.35, 7.22], [4.36, 5.6, 8.04], [5.63, 4.37, 6.01], [7.71, 0.23, 3.47], [4.83, 2.75, 3.01], [4.74, 6.8, 1.1], [6.07, 2.25, 8.59], [7.6, 8.51, 2.52], [4.97, 3.08, 6.75], [4.79, 5.28, 4.6], [7.86, 1.93, 7.28], [6.2, 1.58, 5.72], [8.05, 1.57, 9.53], [5.46, 8.06, 9.55], [7.1, 3.78, 1.72]]}}, "density": {"method": "It's an input.", "g_per_cm3": 1.78}, "pressure": {"method": "The static pressure at that density, in r²SCAN+rVV10 by our DFT code.", "known_error": "It was within 1.5 GPa of VASP's in 19 films. It depends on the quench, and isn't a prediction of a deposited film's stress.", "gpa": 8.6}, "thermal_conductivity": {"method": "Calculated by the harmonic theory of Allen and Feldman, in r²SCAN+rVV10 without spin, by our plane-wave PAW DFT code. That relaxed the cell's atoms again at its volume, to 0.003 eV/Å, and found its force constants by perturbation theory, at 500 eV and the k-point (¼, ¼, ¼). They were interpolated to 4×4×4 wavevectors. The long-ranged forces of the Born charges are left out in this cell, where the filled and empty levels at that k-point, which may be a defect's, lie within 0.5 eV, and the levels there are smeared by 0.05 eV. A mode's diffusivity sums its couplings to the others by the heat flux, and we gave that sum's delta function a Gaussian's standard deviation of 2.5 meV, which is four spacings of the lower half of the modes. The modes have Bose–Einstein statistics, and the structure is frozen at every temperature. Anharmonicity, the long free paths of sound waves, any electrons' heat and a film's interfaces are left out.", "known_error": "It failed its check, and can read far too low. For 17 films of silicon nitride, silicon and carbon at room temperature, it gave a median 0.7 of the measured value, and 0.4 to 1.0 for eight in ten. It told them apart no better than one constant does. Hydrogenated silicon came out at a third of the measured value, and a bulk diamond-like carbon at under a tenth. Three carbon films read 0.8 to 1.5 at room temperature, and 0.4 to 0.9 at 100 K.", "at_300_k_w_per_m_k": 0.857, "along_x_y_and_z_at_300_k_w_per_m_k": [0.999, 0.628, 0.944], "by_temperature_w_per_m_k": {"100 K": 0.339, "150 K": 0.509, "200 K": 0.648, "250 K": 0.762, "300 K": 0.857, "400 K": 1.0, "500 K": 1.1, "600 K": 1.17}}, "notes_on_the_results": {"remarks": ["The cells together hold free molecules, which a real film might lose: 1 CH4."]}, "run_times": ["r²SCAN+rVV10 relaxation, perturbation theory and Allen–Feldman sums in our DFT code (146 atoms): 702 s on 16 vCPUs (AMD EPYC)."]}